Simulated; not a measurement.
{"series": "Ions by the loss of I from FeI(CO)ₙ, in the gas", "what_changes": "the number of CO ligands, n", "about": "These values are gathered from the members' own records, and the series may have further members that aren't given here. A pair of members is compared in the methods that have both. The methods disagree on it if two put it in opposite orders, each by more than any stated margin, and it's otherwise too close to tell if one is within that margin. Signs are counted likewise. A percentage is null where the mean size is within the margin. Agreement between methods doesn't show that they're right.", "quantities": [{"quantity": "the threshold at 0 K of dissociative attachment, with the electron on what is lost, in eV", "methods_and_checks": ["A threshold is the least energy that an electron has to bring for the parts at rest, with no barrier or resonance calculated, and a negative one means that the step gives out energy. Single points in PySCF, in a triple-zeta basis with diffuse functions (quadruple zeta for CCSD(T)), on ωB97X-D3(BJ) structures, with a shared spin–orbit shift and, unless the value is vertical, zero-point energy. A member may never have been made. Each ion has the lowest form that any start reached. Other isomers weren't searched for, and may lie lower. Thresholds of attachment aren't checked against measurements."], "members": [{"member": "e⁻ + FeI → Fe + I⁻", "note": "The methods disagree on the spin of FeI: the quartet is lower in ωB97M-V, by up to 0.26 eV. The relaxed FeI is taken as the sextet in every method.", "ωB97M-V": -0.99, "PBE0-D3(BJ)": -0.55, "r²SCAN-D4": -0.42, "B2GP-PLYP-D3(BJ)": -0.8, "CCSD(T)": -0.85}, {"member": "e⁻ + FeI(CO) → Fe(CO) + I⁻", "note": "The methods disagree on the spin of Fe(CO): in CCSD(T) the triplet, at the anion's structure, is 0.06 eV below the relaxed quintet that is given, in electronic energy. The methods disagree on the spin of Fe(CO): the triplet is lower in ωB97M-V, by up to 0.18 eV. The relaxed Fe(CO) is taken as the quintet in every method.", "ωB97M-V": 0.81, "PBE0-D3(BJ)": 0.72, "r²SCAN-D4": 0.64, "B2GP-PLYP-D3(BJ)": 0.86, "CCSD(T)": 0.77}, {"member": "e⁻ + FeI(CO)2 → Fe(CO)2 + I⁻", "note": "In the reference determinant of CCSD(T), Fe(CO)2 is a mixture of spins (⟨S²⟩ is 2.26, against 2.00 for a pure triplet), which makes CCSD(T) and B2GP-PLYP-D3(BJ) less sure.", "ωB97M-V": 0.11, "PBE0-D3(BJ)": 0.12, "r²SCAN-D4": 0.18, "B2GP-PLYP-D3(BJ)": -0.47, "CCSD(T)": -0.14}, {"member": "e⁻ + FeI(CO)3 → Fe(CO)3 + I⁻", "note": "The methods disagree on the spin of FeI(CO)3: the quartet is lower in ωB97M-V, by up to 0.02 eV. The relaxed FeI(CO)3 is taken as the doublet in every method. In the reference determinant of CCSD(T), Fe(CO)3 is a mixture of spins (⟨S²⟩ is 2.20, against 2.00 for a pure triplet), which makes CCSD(T) and B2GP-PLYP-D3(BJ) less sure.", "ωB97M-V": -0.43, "PBE0-D3(BJ)": -0.47, "r²SCAN-D4": -0.56, "B2GP-PLYP-D3(BJ)": -0.3, "CCSD(T)": -0.39}, {"member": "e⁻ + FeI(CO)4 → Fe(CO)4 + I⁻", "note": "The methods disagree on the spin of Fe(CO)4: the singlet is lower in B2GP-PLYP-D3(BJ), by up to 1.11 eV. The relaxed Fe(CO)4 is taken as the triplet in every method. In the reference determinant of B2GP-PLYP-D3(BJ), Fe(CO)4 is a mixture of spins (⟨S²⟩ is 2.44, against 2.00 for a pure triplet), which makes B2GP-PLYP-D3(BJ) less sure.", "ωB97M-V": -0.75, "PBE0-D3(BJ)": -0.76, "r²SCAN-D4": -0.82, "B2GP-PLYP-D3(BJ)": -0.55}], "agreement": {"margin": 0.05, "all methods": {"on_each_member's_sign": {"agree": 4, "disagree": 1}, "on_each_pair's_order": {"agree": 7, "disagree": 3}}, "PBE0-D3(BJ) against ωB97M-V": {"on_each_member's_sign": {"agree": 5, "disagree": 0}, "on_each_pair's_order": {"agree": 9, "disagree": 1}, "mean_difference": 0.062, "mean_absolute_difference_as_percent_of_the_mean_size": 19.1, "mean_absolute_difference_in_changes_between_members_as_percent_of_their_mean_size": 24.9}, "r²SCAN-D4 against ωB97M-V": {"on_each_member's_sign": {"agree": 5, "disagree": 0}, "on_each_pair's_order": {"agree": 8, "disagree": 2}, "mean_difference": 0.054, "mean_absolute_difference_as_percent_of_the_mean_size": 32.7, "mean_absolute_difference_in_changes_between_members_as_percent_of_their_mean_size": 37.7}, "B2GP-PLYP-D3(BJ) against ωB97M-V": {"on_each_member's_sign": {"agree": 4, "disagree": 1}, "on_each_pair's_order": {"agree": 9, "disagree": 1}, "mean_difference": -0.002, "mean_absolute_difference_as_percent_of_the_mean_size": 37.2, "mean_absolute_difference_in_changes_between_members_as_percent_of_their_mean_size": 38.1}, "CCSD(T) against ωB97M-V": {"on_each_member's_sign": {"agree": 3, "disagree": 1}, "on_each_pair's_order": {"agree": 6, "disagree": 0}, "mean_difference": -0.0275, "mean_absolute_difference_as_percent_of_the_mean_size": 20.1, "mean_absolute_difference_in_changes_between_members_as_percent_of_their_mean_size": 21.0}}}, {"quantity": "the threshold at 0 K of dissociative ionisation, in eV", "methods_and_checks": ["A threshold is the least energy that an electron has to bring for the parts at rest, with no barrier or resonance calculated, and a negative one means that the step gives out energy. Single points in PySCF, in a triple-zeta basis with diffuse functions (quadruple zeta for CCSD(T)), on ωB97X-D3(BJ) structures, with a shared spin–orbit shift and, unless the value is vertical, zero-point energy. A member may never have been made. Each ion has the lowest form that any start reached. Other isomers weren't searched for, and may lie lower. The check that follows covers only the members that are marked as within it. On 16 measured thresholds of dissociative ionisation (of halomethanes, three hydrides and three carbonyls), ωB97M-V is off by a mean of 0.25 eV (2.1%), which passes the limit of 3% that was set beforehand, as do its trends."], "members": [{"member": "e⁻ + FeI → Fe⁺ + I + 2 e⁻", "note": "The methods disagree on the spin of FeI: the quartet is lower in ωB97M-V, by up to 0.26 eV. The relaxed FeI is taken as the sextet in every method. The methods disagree on the spin of Fe⁺: the quartet is lower in ωB97M-V, by up to 0.13 eV. The relaxed Fe⁺ is taken as the sextet in every method. Its own record has more doubts.", "ωB97M-V": 10.01, "PBE0-D3(BJ)": 10.08, "r²SCAN-D4": 10.32, "B2GP-PLYP-D3(BJ)": 9.91, "CCSD(T)": 9.97}, {"member": "e⁻ + FeI(CO) → Fe(CO)⁺ + I + 2 e⁻", "note": "ωB97M-V is 0.38 eV from CCSD(T) for this value, so the main value is unsure.", "ωB97M-V": 10.03, "PBE0-D3(BJ)": 10.39, "r²SCAN-D4": 10.7, "B2GP-PLYP-D3(BJ)": 10.38, "CCSD(T)": 10.41}, {"member": "e⁻ + FeI(CO)2 → Fe(CO)2⁺ + I + 2 e⁻", "ωB97M-V": 9.31, "PBE0-D3(BJ)": 9.5, "r²SCAN-D4": 9.82, "B2GP-PLYP-D3(BJ)": 9.27, "CCSD(T)": 9.45}, {"member": "e⁻ + FeI(CO)3 → Fe(CO)3⁺ + I + 2 e⁻", "note": "The methods disagree on the spin of FeI(CO)3: the quartet is lower in ωB97M-V, by up to 0.02 eV. The relaxed FeI(CO)3 is taken as the doublet in every method. ωB97M-V is 0.59 eV from CCSD(T) for this value, so the main value is unsure. Its own record has more doubts.", "ωB97M-V": 9.12, "PBE0-D3(BJ)": 9.55, "r²SCAN-D4": 10.28, "B2GP-PLYP-D3(BJ)": 9.92, "CCSD(T)": 9.71}, {"member": "e⁻ + FeI(CO)4 → Fe(CO)4⁺ + I + 2 e⁻", "note": "The methods disagree on the spin of Fe(CO)4⁺: the quartet is lower in ωB97M-V, by up to 0.05 eV. The relaxed Fe(CO)4⁺ is taken as the doublet in every method. ωB97M-V lies 0.37 eV outside the other functionals' range for this value, so the main value is unsure. In smaller compounds of transition metals where it did so, CCSD(T) usually lay towards the others.", "ωB97M-V": 9.13, "PBE0-D3(BJ)": 9.5, "r²SCAN-D4": 9.93, "B2GP-PLYP-D3(BJ)": 9.92}], "agreement": {"margin": 0.05, "all methods": {"on_each_member's_sign": {"agree": 5, "disagree": 0}, "on_each_pair's_order": {"agree": 4, "disagree": 2, "too_close_to_tell": 4}}, "PBE0-D3(BJ) against ωB97M-V": {"on_each_member's_sign": {"agree": 5, "disagree": 0}, "on_each_pair's_order": {"agree": 6, "disagree": 0, "too_close_to_tell": 4}, "mean_difference": 0.284, "mean_absolute_difference_as_percent_of_the_mean_size": 3.0, "mean_absolute_difference_in_changes_between_members_as_percent_of_their_mean_size": 33.3}, "r²SCAN-D4 against ωB97M-V": {"on_each_member's_sign": {"agree": 5, "disagree": 0}, "on_each_pair's_order": {"agree": 5, "disagree": 2, "too_close_to_tell": 3}, "mean_difference": 0.69, "mean_absolute_difference_as_percent_of_the_mean_size": 7.2, "mean_absolute_difference_in_changes_between_members_as_percent_of_their_mean_size": 73.7}, "B2GP-PLYP-D3(BJ) against ωB97M-V": {"on_each_member's_sign": {"agree": 5, "disagree": 0}, "on_each_pair's_order": {"agree": 4, "disagree": 2, "too_close_to_tell": 4}, "mean_difference": 0.36, "mean_absolute_difference_as_percent_of_the_mean_size": 4.4, "mean_absolute_difference_in_changes_between_members_as_percent_of_their_mean_size": 97.4}, "CCSD(T) against ωB97M-V": {"on_each_member's_sign": {"agree": 4, "disagree": 0}, "on_each_pair's_order": {"agree": 4, "disagree": 1, "too_close_to_tell": 1}, "mean_difference": 0.268, "mean_absolute_difference_as_percent_of_the_mean_size": 3.0, "mean_absolute_difference_in_changes_between_members_as_percent_of_their_mean_size": 62.1}}}, {"quantity": "the threshold at 0 K of dissociative attachment, with the electron on what remains, in eV", "methods_and_checks": ["A threshold is the least energy that an electron has to bring for the parts at rest, with no barrier or resonance calculated, and a negative one means that the step gives out energy. Single points in PySCF, in a triple-zeta basis with diffuse functions (quadruple zeta for CCSD(T)), on ωB97X-D3(BJ) structures, with a shared spin–orbit shift and, unless the value is vertical, zero-point energy. A member may never have been made. Each ion has the lowest form that any start reached. Other isomers weren't searched for, and may lie lower. Thresholds of attachment aren't checked against measurements."], "members": [{"member": "e⁻ + FeI → Fe⁻ + I", "note": "The methods disagree on the spin of FeI: the quartet is lower in ωB97M-V, by up to 0.26 eV. The relaxed FeI is taken as the sextet in every method. The spin–orbit shift, which is only rough for a transition metal's ions, is 0.29 eV for this value.", "ωB97M-V": 1.83, "PBE0-D3(BJ)": 2.19, "r²SCAN-D4": 2.12, "B2GP-PLYP-D3(BJ)": 2.05, "CCSD(T)": 2.17}, {"member": "e⁻ + FeI(CO) → Fe(CO)⁻ + I", "note": "In ωB97M-V, Fe(CO)⁻ is a mixture of spins (⟨S²⟩ is 4.17, against 3.75 for a pure quartet), and no energy is corrected for that.", "ωB97M-V": 2.76, "PBE0-D3(BJ)": 2.85, "r²SCAN-D4": 2.75, "B2GP-PLYP-D3(BJ)": 3.05, "CCSD(T)": 2.51}, {"member": "e⁻ + FeI(CO)2 → Fe(CO)2⁻ + I", "note": "The methods disagree on the spin of Fe(CO)2⁻: the quartet is lower in r²SCAN-D4, by up to 0.31 eV. The relaxed Fe(CO)2⁻ is taken as the doublet in every method. In ωB97M-V, Fe(CO)2⁻ is a mixture of spins (⟨S²⟩ is 2.08, against 0.75 for a pure doublet), and no energy is corrected for that.", "ωB97M-V": 2.16, "PBE0-D3(BJ)": 2.06, "r²SCAN-D4": 1.96, "B2GP-PLYP-D3(BJ)": 2.29, "CCSD(T)": 1.96}, {"member": "e⁻ + FeI(CO)3 → Fe(CO)3⁻ + I", "note": "The methods disagree on the spin of FeI(CO)3: the quartet is lower in ωB97M-V, by up to 0.02 eV. The relaxed FeI(CO)3 is taken as the doublet in every method. The methods disagree on the spin of Fe(CO)3⁻: the quartet is lower in B2GP-PLYP-D3(BJ), by up to 0.21 eV. The relaxed Fe(CO)3⁻ is taken as the doublet in every method. Its own record has more doubts.", "ωB97M-V": 1.14, "PBE0-D3(BJ)": 0.92, "r²SCAN-D4": 0.53, "B2GP-PLYP-D3(BJ)": 1.13, "CCSD(T)": 0.8}, {"member": "e⁻ + FeI(CO)4 → Fe(CO)4⁻ + I", "note": "In the reference determinant of B2GP-PLYP-D3(BJ), Fe(CO)4⁻ is a mixture of spins (⟨S²⟩ is 1.73, against 0.75 for a pure doublet), which makes B2GP-PLYP-D3(BJ) less sure.", "ωB97M-V": 0.25, "PBE0-D3(BJ)": 0.03, "r²SCAN-D4": -0.4, "B2GP-PLYP-D3(BJ)": 0.28}], "agreement": {"margin": 0.05, "all methods": {"on_each_member's_sign": {"agree": 4, "disagree": 1}, "on_each_pair's_order": {"agree": 9, "disagree": 1}}, "PBE0-D3(BJ) against ωB97M-V": {"on_each_member's_sign": {"agree": 4, "disagree": 0, "too_close_to_tell": 1}, "on_each_pair's_order": {"agree": 9, "disagree": 1}, "mean_difference": -0.018, "mean_absolute_difference_as_percent_of_the_mean_size": 12.2, "mean_absolute_difference_in_changes_between_members_as_percent_of_their_mean_size": 24.3}, "r²SCAN-D4 against ωB97M-V": {"on_each_member's_sign": {"agree": 4, "disagree": 1}, "on_each_pair's_order": {"agree": 9, "disagree": 1}, "mean_difference": -0.236, "mean_absolute_difference_as_percent_of_the_mean_size": 21.6, "mean_absolute_difference_in_changes_between_members_as_percent_of_their_mean_size": 41.1}, "B2GP-PLYP-D3(BJ) against ωB97M-V": {"on_each_member's_sign": {"agree": 5, "disagree": 0}, "on_each_pair's_order": {"agree": 10, "disagree": 0}, "mean_difference": 0.132, "mean_absolute_difference_as_percent_of_the_mean_size": 8.4, "mean_absolute_difference_in_changes_between_members_as_percent_of_their_mean_size": 13.1}, "CCSD(T) against ωB97M-V": {"on_each_member's_sign": {"agree": 4, "disagree": 0}, "on_each_pair's_order": {"agree": 5, "disagree": 1}, "mean_difference": -0.113, "mean_absolute_difference_as_percent_of_the_mean_size": 14.3, "mean_absolute_difference_in_changes_between_members_as_percent_of_their_mean_size": 40.3}}}]}